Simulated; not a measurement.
{"material": "Ti(0001) on WB(112) (α-MoB structure)", "family": "metal films on ceramics with which they would react", "design": {"metal": "Ti(0001)", "substrate": "WB(112)"}, "interface": "Ti(0001) on WB(112) (α-MoB structure)", "metal_structure": "hcp", "model": "A clean film on a clean face, at 0 K. It is strained to a common cell with at least six of its atoms to a layer, and never to a smaller one or a multiple of that, even where the two lattices match, so it usually meets the face at many different sites. The work of adhesion is the work to part them, or twice the metal's surface energy if that is less. The contact angle follows from it by the Young–Dupré equation.", "method": "r²SCAN+rVV10 with PAW at 450 eV, in the DFT code. The learned potential PET-MAD searched for the face's reconstruction and the film's placing, and DFT relaxed the lowest that it found, with the ceramic's lower half held and the film's outer layers rigid. There is no dipole correction. Each material's crystal and surface energy, and an insulator's band edges, were calculated once beforehand, and aren't among this design's timed runs.", "check_against_measurements": {"summary": "This method failed its check. On 45 pairs that would react, changes in the work of adhesion were 1.3 J/m² from those of liquid drops, mostly read at second hand, where 0.45 was allowed and predicting none gives 0.94. Under half of the large changes had the right sign. The drops' works were divided by 0.78, for temperature. A real drop lies on the products of its reaction, while this film lies on the unreacted crystal. The angle was not scored, and the height and any barrier are unchecked.", "properties": {}}, "work_of_adhesion_J_per_m2": 4.81, "work_to_part_J_per_m2": 5.23, "work_to_part_before_sides_relax_J_per_m2": 6.05, "work_to_part_by_PET_MAD_J_per_m2": 4.97, "given_back_as_sides_relax_J_per_m2": {"film": 0.26, "ceramic": 0.56}, "contact_angle_degrees": 0, "metal_surface_energy_J_per_m2": 2.4, "ceramic_surface_energy_mean_of_both_faces_J_per_m2": 2.81, "first_layer_above_highest_ceramic_atom_angstrom": 1.58, "first_layer_to_nearest_ceramic_atom": {"Ti–B": {"least_angstrom": 2.15, "mean_angstrom": 2.35, "film_atoms": 16, "film_atoms_near_the_least": 16, "near_means_within_angstrom": 0.35}, "Ti–W": {"least_angstrom": 2.53, "mean_angstrom": 2.77, "film_atoms": 16, "film_atoms_near_the_least": 14, "near_means_within_angstrom": 0.35}}, "in_the_top_angstrom_of_a_cell_of_the_bare_face": "4 B and 4 W", "area_angstrom2": 115.5, "film_principal_strains": [0.0399, -0.0647], "angle_as_laid_between_film_shortest_in_plane_bond_and_face_shortest_repeat_degrees": 21.5, "k_mesh": [3, 2, 1], "crystals": ["WB is indexed in I41/amd, with a = 3.124 Å, c = 16.869 Å, as DFT relaxed it. It started from the Crystallography Open Database's entry 9008954, which PET-MAD relaxed first."], "structure_relaxed_by_PET_MAD": {"cell_angstrom": [[4.417, 8.719, 0.0], [-8.835, 8.719, 0.0], [0.0, 0.0, 27.251]], "elements": ["B", "B", "B", "B", "B", "B", "W", "W", "W", "W", "W", "W", "W", "W", "W", "W", "W", "W", "B", "B", "B", "B", "B", "B", "B", "B", "B", "B", "B", "B", "W", "W", "W", "W", "W", "W", "W", "W", "W", "W", "W", "W", "B", "B", "B", "B", "B", "B", "B", "B", "B", "B", "B", "B", "W", "W", "W", "W", "W", "W", "W", "W", "W", "W", "W", "W", "B", "B", "B", "B", "B", "B", "B", "B", "B", "B", "B", "B", "W", "W", "W", "W", "W", "W", "W", "W", "W", "W", "W", "W", "B", "B", "B", "B", "B", "B", "Ti", "Ti", "Ti", "Ti", "Ti", "Ti", "Ti", "Ti", "Ti", "Ti", "Ti", "Ti", "Ti", "Ti", "Ti", "Ti", "Ti", "Ti", "Ti", "Ti", "Ti", "Ti", "Ti", "Ti", "Ti", "Ti", "Ti", "Ti", "Ti", "Ti", "Ti", "Ti", "Ti", "Ti", "Ti", "Ti", "Ti", "Ti", "Ti", "Ti", "Ti", "Ti", "Ti", "Ti", "Ti", "Ti", "Ti", "Ti", "Ti", "Ti", "Ti", "Ti", "Ti", "Ti", "Ti", "Ti", "Ti", "Ti", "Ti", "Ti", "Ti", "Ti", "Ti", "Ti"], "positions_angstrom": [[-5.533, 6.413, 5.5], [-5.533, 15.132, 5.5], [-1.116, 6.413, 5.5], [-4.404, 10.772, 5.5], [0.013, 2.053, 5.5], [0.013, 10.772, 5.5], [-2.214, 11.353, 5.838], [-6.631, 11.353, 5.838], [-2.214, 2.634, 5.838], [-3.307, 15.713, 5.838], [1.11, 6.994, 5.838], [-3.307, 6.994, 5.838], [-1.119, 8.739, 6.148], [-5.537, 8.739, 6.148], [3.298, 8.739, 6.148], [-4.402, 13.098, 6.148], [0.016, 4.379, 6.148], [-4.402, 4.379, 6.148], [-2.165, 13.721, 5.744], [2.252, 5.002, 5.744], [-2.165, 5.002, 5.744], [-3.356, 9.361, 5.743], [-7.773, 9.361, 5.743], [1.062, 9.361, 5.743], [-3.326, 14.515, 7.663], [1.091, 5.796, 7.663], [-3.326, 5.796, 7.663], [-2.195, 10.156, 7.663], [-6.613, 10.156, 7.663], [2.222, 10.156, 7.663], [-4.392, 10.815, 7.854], [0.025, 2.096, 7.854], [0.025, 10.815, 7.854], [-5.547, 6.456, 7.854], [-5.547, 15.174, 7.854], [-1.129, 6.456, 7.854], [-7.73, 8.185, 8.246], [1.104, 8.185, 8.246], [-3.313, 8.185, 8.246], [-2.209, 12.545, 8.246], [-6.626, 12.545, 8.246], [-2.209, 3.826, 8.246], [-4.417, 13.21, 8.42], [-0.0, 4.491, 8.42], [-4.417, 4.491, 8.42], [-1.104, 8.85, 8.42], [-5.522, 8.85, 8.42], [3.313, 8.85, 8.42], [-1.114, 13.967, 9.833], [-5.546, 13.962, 9.81], [-1.096, 5.226, 9.805], [-4.389, 9.606, 9.805], [0.006, 0.88, 9.83], [-0.007, 9.634, 9.844], [-2.189, 10.313, 9.945], [-6.606, 10.272, 9.941], [2.227, 10.296, 9.964], [-3.33, 14.646, 9.952], [1.091, 5.923, 9.927], [-3.324, 5.916, 9.95], [-5.526, 7.646, 10.389], [3.29, 7.642, 10.421], [-1.115, 7.652, 10.297], [-4.396, 12.018, 10.396], [0.014, 3.281, 10.382], [0.015, 12.013, 10.46], [-2.204, 12.71, 10.613], [-6.63, 12.681, 10.542], [-2.206, 3.957, 10.604], [-7.732, 8.324, 10.586], [1.098, 8.368, 10.572], [-3.307, 8.345, 10.536], [-3.36, 13.44, 12.003], [1.181, 4.795, 13.054], [-3.285, 4.711, 12.007], [-2.194, 9.106, 13.121], [-6.578, 9.057, 11.981], [2.174, 9.063, 12.003], [-4.354, 9.748, 12.096], [-0.015, 0.962, 12.181], [-0.056, 9.738, 12.154], [-1.098, 14.094, 12.187], [-5.598, 14.076, 12.112], [-1.06, 5.404, 12.081], [-3.292, 15.823, 12.466], [1.032, 7.077, 12.403], [-3.281, 7.134, 12.39], [-2.207, 11.487, 12.511], [-6.632, 11.408, 12.376], [-2.135, 2.752, 12.554], [-4.44, 12.118, 12.788], [0.066, 3.401, 12.718], [0.077, 12.12, 12.993], [-5.5, 7.787, 12.77], [3.224, 7.663, 12.841], [-1.151, 7.766, 12.449], [6.55, 15.054, 14.737], [4.394, 10.737, 14.744], [1.948, 9.025, 14.32], [4.039, 13.413, 14.707], [1.349, 11.474, 15.066], [3.344, 18.826, 14.857], [3.47, 16.119, 14.573], [1.215, 13.959, 14.3], [-1.227, 12.72, 14.897], [0.726, 17.066, 14.737], [-1.41, 15.382, 14.758], [0.72, 22.448, 14.334], [0.581, 19.699, 14.726], [-2.007, 18.058, 14.311], [4.513, 7.909, 14.833], [6.955, 12.416, 14.702], [2.966, 7.763, 17.112], [5.219, 12.182, 17.048], [2.832, 10.393, 17.077], [4.905, 14.866, 17.073], [2.483, 13.192, 17.038], [-0.151, 11.499, 17.238], [4.768, 17.576, 16.897], [2.121, 15.86, 17.014], [-0.203, 14.252, 17.0], [1.844, 18.549, 17.112], [-0.7, 16.982, 17.074], [-3.051, 15.252, 17.047], [1.471, 21.276, 17.014], [-0.955, 19.645, 17.036], [5.516, 9.381, 17.023], [7.786, 13.79, 16.967], [6.447, 14.961, 19.438], [4.238, 10.602, 19.438], [1.754, 8.967, 19.438], [3.962, 13.327, 19.438], [1.477, 11.692, 19.438], [3.41, 18.776, 19.438], [3.686, 16.051, 19.438], [1.201, 14.416, 19.438], [-1.284, 12.782, 19.438], [0.925, 17.141, 19.438], [-1.56, 15.506, 19.438], [0.373, 22.59, 19.438], [0.649, 19.866, 19.438], [-1.836, 18.231, 19.438], [4.514, 7.877, 19.438], [6.723, 12.237, 19.438], [2.766, 7.696, 21.751], [4.975, 12.055, 21.751], [2.49, 10.42, 21.751], [4.698, 14.78, 21.751], [2.214, 13.145, 21.751], [-0.271, 11.51, 21.751], [4.422, 17.504, 21.751], [1.938, 15.87, 21.751], [-0.547, 14.235, 21.751], [1.662, 18.594, 21.751], [-0.823, 16.959, 21.751], [-3.308, 15.325, 21.751], [1.386, 21.319, 21.751], [-1.099, 19.684, 21.751], [5.251, 9.33, 21.751], [7.459, 13.69, 21.751]]}, "structure_relaxed_by_DFT": {"cell_angstrom": [[4.417, 8.719, 0.0], [-8.835, 8.719, 0.0], [0.0, 0.0, 27.251]], "elements": ["B", "B", "B", "B", "B", "B", "W", "W", "W", "W", "W", "W", "W", "W", "W", "W", "W", "W", "B", "B", "B", "B", "B", "B", "B", "B", "B", "B", "B", "B", "W", "W", "W", "W", "W", "W", "W", "W", "W", "W", "W", "W", "B", "B", "B", "B", "B", "B", "B", "B", "B", "B", "B", "B", "W", "W", "W", "W", "W", "W", "W", "W", "W", "W", "W", "W", "B", "B", "B", "B", "B", "B", "B", "B", "B", "B", "B", "B", "W", "W", "W", "W", "W", "W", "W", "W", "W", "W", "W", "W", "B", "B", "B", "B", "B", "B", "Ti", "Ti", "Ti", "Ti", "Ti", "Ti", "Ti", "Ti", "Ti", "Ti", "Ti", "Ti", "Ti", "Ti", "Ti", "Ti", "Ti", "Ti", "Ti", "Ti", "Ti", "Ti", "Ti", "Ti", "Ti", "Ti", "Ti", "Ti", "Ti", "Ti", "Ti", "Ti", "Ti", "Ti", "Ti", "Ti", "Ti", "Ti", "Ti", "Ti", "Ti", "Ti", "Ti", "Ti", "Ti", "Ti", "Ti", "Ti", "Ti", "Ti", "Ti", "Ti", "Ti", "Ti", "Ti", "Ti", "Ti", "Ti", "Ti", "Ti", "Ti", "Ti", "Ti", "Ti"], "positions_angstrom": [[-5.533, 6.413, 5.5], [-5.533, 15.132, 5.5], [-1.116, 6.413, 5.5], [-4.404, 10.772, 5.5], [0.013, 2.053, 5.5], [0.013, 10.772, 5.5], [-2.214, 11.353, 5.838], [-6.631, 11.353, 5.838], [-2.214, 2.634, 5.838], [-3.307, 15.713, 5.838], [1.11, 6.994, 5.838], [-3.307, 6.994, 5.838], [-1.119, 8.739, 6.148], [-5.537, 8.739, 6.148], [3.298, 8.739, 6.148], [-4.402, 13.098, 6.148], [0.016, 4.379, 6.148], [-4.402, 4.379, 6.148], [-2.165, 13.721, 5.744], [2.252, 5.002, 5.744], [-2.165, 5.002, 5.744], [-3.356, 9.361, 5.743], [-7.773, 9.361, 5.743], [1.062, 9.361, 5.743], [-3.326, 14.515, 7.663], [1.091, 5.796, 7.663], [-3.326, 5.796, 7.663], [-2.195, 10.156, 7.663], [-6.613, 10.156, 7.663], [2.222, 10.156, 7.663], [-4.392, 10.815, 7.854], [0.025, 2.096, 7.854], [0.025, 10.815, 7.854], [-5.547, 6.456, 7.854], [-5.547, 15.174, 7.854], [-1.129, 6.456, 7.854], [-7.73, 8.185, 8.246], [1.104, 8.185, 8.246], [-3.313, 8.185, 8.246], [-2.209, 12.545, 8.246], [-6.626, 12.545, 8.246], [-2.209, 3.826, 8.246], [-4.417, 13.21, 8.42], [0.0, 4.491, 8.42], [-4.417, 4.491, 8.42], [-1.104, 8.85, 8.42], [-5.522, 8.85, 8.42], [3.313, 8.85, 8.42], [-1.108, 13.966, 9.83], [-5.541, 13.954, 9.804], [-1.082, 5.221, 9.804], [-4.396, 9.605, 9.797], [-0.002, 0.879, 9.823], [-0.021, 9.625, 9.837], [-2.204, 10.304, 9.926], [-6.623, 10.27, 9.93], [2.207, 10.3, 9.962], [-3.328, 14.647, 9.949], [1.109, 5.919, 9.914], [-3.307, 5.922, 9.938], [-5.515, 7.626, 10.397], [3.294, 7.628, 10.418], [-1.111, 7.639, 10.314], [-4.399, 12.001, 10.398], [0.013, 3.261, 10.398], [-0.006, 11.997, 10.475], [-2.202, 12.709, 10.595], [-6.632, 12.669, 10.535], [-2.211, 3.959, 10.585], [-7.735, 8.316, 10.57], [1.104, 8.352, 10.557], [-3.308, 8.335, 10.523], [-3.349, 13.442, 11.992], [1.192, 4.824, 12.981], [-3.277, 4.705, 11.989], [-2.217, 9.171, 13.057], [-6.592, 9.047, 11.964], [2.165, 9.055, 11.998], [-4.368, 9.76, 12.056], [-0.021, 0.956, 12.17], [-0.06, 9.74, 12.121], [-1.107, 14.104, 12.183], [-5.582, 14.092, 12.082], [-1.05, 5.403, 12.055], [-3.3, 15.824, 12.455], [1.015, 7.08, 12.393], [-3.281, 7.125, 12.381], [-2.213, 11.494, 12.501], [-6.609, 11.39, 12.365], [-2.12, 2.759, 12.537], [-4.444, 12.145, 12.775], [0.078, 3.379, 12.748], [0.074, 12.129, 12.99], [-5.493, 7.798, 12.772], [3.224, 7.678, 12.837], [-1.155, 7.772, 12.474], [6.536, 15.057, 14.714], [4.39, 10.741, 14.727], [1.994, 9.04, 14.345], [4.034, 13.406, 14.66], [1.345, 11.482, 15.045], [3.417, 18.833, 14.796], [3.476, 16.12, 14.586], [1.211, 13.981, 14.295], [-1.241, 12.736, 14.865], [0.735, 17.082, 14.691], [-1.349, 15.393, 14.739], [0.713, 22.455, 14.332], [0.563, 19.71, 14.671], [-2.004, 18.053, 14.31], [4.499, 7.92, 14.798], [6.933, 12.437, 14.649], [2.99, 7.751, 17.064], [5.26, 12.181, 17.02], [2.871, 10.391, 17.02], [4.908, 14.853, 17.03], [2.54, 13.198, 16.98], [-0.188, 11.486, 17.175], [4.836, 17.587, 16.855], [2.096, 15.846, 16.941], [-0.158, 14.227, 16.963], [1.864, 18.541, 17.041], [-0.661, 16.988, 17.031], [-3.037, 15.235, 16.962], [1.471, 21.272, 16.966], [-0.945, 19.641, 16.988], [5.57, 9.356, 16.964], [7.802, 13.752, 16.923], [6.439, 14.947, 19.384], [4.23, 10.588, 19.384], [1.745, 8.953, 19.384], [3.954, 13.312, 19.384], [1.469, 11.678, 19.384], [3.402, 18.762, 19.384], [3.678, 16.037, 19.384], [1.193, 14.402, 19.384], [-1.292, 12.767, 19.384], [0.917, 17.127, 19.384], [-1.568, 15.492, 19.384], [0.365, 22.576, 19.384], [0.641, 19.852, 19.384], [-1.844, 18.217, 19.384], [4.506, 7.863, 19.384], [6.715, 12.222, 19.384], [2.758, 7.682, 21.697], [4.966, 12.041, 21.697], [2.481, 10.406, 21.697], [4.69, 14.766, 21.697], [2.205, 13.131, 21.697], [-0.28, 11.496, 21.697], [4.414, 17.49, 21.697], [1.929, 15.855, 21.697], [-0.556, 14.221, 21.697], [1.653, 18.58, 21.697], [-0.832, 16.945, 21.697], [-3.316, 15.31, 21.697], [1.377, 21.305, 21.697], [-1.108, 19.67, 21.697], [5.242, 9.316, 21.697], [7.451, 13.676, 21.697]]}, "work_of_adhesion_is_capped": "The calculated work to part is larger than the metal's own work of cohesion, so the work of adhesion is the latter. The work to part is the interface's, and a margin of under about 0.1 J/m² doesn't settle which would break first.", "notes_on_the_results": {"warnings": ["The ceramic's top, from which the height is taken, is at its highest B, and 0.36 Å above the bare face's. Of the atoms in its outer 1 Å, 4 of 12 B have risen by 0.14 to 0.58 Å, 4 of 12 W have risen by 0.11 to 0.17 Å and 5 of 12 B have sunk by 0.22 to 0.51 Å. The rest have kept their heights within 0.1 Å.", "By PET-MAD's energies of known phases, these two would react, by 0.35 eV an atom. This is their contact before any new phase has grown."]}, "run_times": ["search of a film's placings with PET-MAD (160 atoms): 94 s on 16 vCPUs (Intel Xeon).", "r²SCAN+rVV10 relaxation of a slab, 5 runs (64 to 160 atoms): 62 to 799 s each on 16 vCPUs (AMD EPYC)."]}